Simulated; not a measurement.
{"property": "formation energy and charge levels of a defect in a 2D semiconductor or insulator", "host": "monolayer MoSe₂ (2H)", "formula": "MoSe2", "defect": "Te on a site of Se beside a vacancy on a site of Se across the layer", "symbol": "Te_Se–v_Se(across)", "series": ["Atoms on a site of Se, beside a vacancy on a site of Se across the layer, in monolayer MoSe₂, with what is put in changing", "Monolayers with Te on the site of an anion beside a vacancy on the site of an anion across the layer, with the host changing"], "method": "Plane-wave PAW DFT in our DFT code, on a free-standing monolayer that repeats only in its plane, with no symmetry and no vibrations. r²SCAN+rVV10 made 78 rough relaxations in a cell of 48 sites at one k-point, from different sites, remade bonds, random moves and net spins, and from the lowest neutral shapes among 120 relaxations in a learned potential. The search had no starts from the learned potential PET-MAD. In 3,051 other cases its starts gave a neutral form over 0.1 eV (4% of a typical gap) below the other first starts' in 1.0%, and such a form of another defect in 2.4%. That test covered only neutral states. r²SCAN+rVV10 relaxed the lowest few at each charge in the main cell of 108 sites at Γ, and HSE06, which has no dispersion here, relaxed the lowest few of those, and each charge's shape at the next. r²SCAN+rVV10 also tried HSE06's lowest. rev-vdW-DF2 relaxed only r²SCAN+rVV10's lowest, or failing that HSE06's. Each of these three functionals has its own lattice, which is held. Forces were brought under 0.025 eV/Å. The charges from −2 to +2 were tried. The screened hybrid is a single point on HSE06's structure. It is r²SCAN with a share of exact exchange that follows the sheet's calculated screening, from 6% at short range to 100% at long range. Spin–orbit coupling is only in the values that name it, which are single points with any moment along the normal. Each listed charge's lowest state in the main cell was tested by our DFT code's search for lower electronic states. A charged cell is corrected to a lone defect by our own form of the dielectric-slab correction (after Komsa and others, Phys. Rev. X 4, 031044), with r²SCAN+rVV10's static polarisabilities and the far atoms' potentials.", "lab_check_and_known_error": "This kind missed its lab check for levels, sites and ionisation energies, and passed it for the type of doping. The levels were measured by tunnelling in Mo and W dichalcogenides on substrates, while these sheets are free, and are themselves uncertain by 0.1 to 0.35 eV. With spin–orbit shifts added, HSE06's one-electron levels missed 21 measured depths by 0.30 eV on average (14% of the gap, against a mark of 10%), mostly by being shallower, and ordered 87% of clearly different pairs rightly. Its charge transition levels missed 12 by 0.29 eV (15%), the screened hybrid's by 0.27 (14%), and both ordered only 55% rightly. HSE06 had the measured type of doping in 24 of 26 cases, and the site, shape or spin in 10 of 14, some of them measured on thicker crystals, and two hosts' ionisation energies missed by 3% on average. Before doubtful measurements were set aside those were 25 of 29, 10 of 15 and, for three hosts, 6%. No formation energy was checked against a measurement. In r²SCAN+rVV10, and mostly in Mo and W dichalcogenides, a cell about twice as large moved formation energies and levels by 0.02 eV on average (under 1% of the mean energy or gap), though a shallow carrier's can move by 0.2. In that functional VASP repeated 49 formation energies to 0.02 eV on average (0.7% of their mean size), and 99 levels to under 0.01 eV (0.3% of the gap). In 59 cases from across this kind, a search with three times the starts found an HSE06 state that was over 0.1 eV lower (4% of a typical gap) at 10 of 195 charges, by up to 0.85 eV, though at none in a Mo or W dichalcogenide.", "definitions": "A defect counts as named while its guests stay near their sites and no other atom leaves its own by most of a bond. Other defects of the same atoms, such as swaps, weren't searched in full. Charge transition levels are thermodynamic, between the lowest shapes and spins found at each charge, and include the weakly screened energy of charging a sheet in vacuum. Of the band gaps, only the screened hybrid's and G₀W₀'s have that energy too, so a level just beyond another method's edge (a negative depth) can be inside a free sheet's gap. The screened hybrid's depths can be a few tenths of an eV too large, as its gap is mostly wider than G₀W₀'s and lacks spin–orbit coupling. A substrate or a dielectric would narrow the gap, and make donors and acceptors shallower. A carrier spreads over the cell if its mean weight on the outer half of the atoms is over 60% of that on all. A charge that is only such a carrier isn't counted, and a method that doesn't hold a charge has no value for its levels. A defect that is positive at mid-gap acts as a donor, and one that is negative as an acceptor, while a neutral one may still be a deep trap. There two charges are given where a level lies within 0.1 eV, and a neutral defect's spread carrier counts as given up. The screening length is 2π times the in-plane polarisability. One-electron levels are Kohn–Sham eigenvalues above that method's valence band, aligned by the far atoms with no charge correction. They're among the ten bands on either side of the last filled one, less those that spread over the cell. Without spin or spin–orbit coupling each holds two electrons. HSE06's solid reservoirs have r²SCAN+rVV10's cells, which are scaled to its own minimum unless they hold layers, chains or molecules. In a limit that is rich in one of the host's elements, the monolayer sets the other's, and no further compound is considered. A method in which the monolayer is unstable against its elements has no such limits. Heights count from the bent sheet, and nearest atoms are in Å from the defect's middle, with z along the normal. Moments are Hirshfeld's. A small v is a vacancy.", "notes": ["Te_Se–v_Se(across)(-1) has opposed moments in HSE06, which favours them, so it may be a broken-symmetry stand-in for the true spin state. Its largest moment is 0.8 μB there, and 0.6 in r²SCAN+rVV10.", "At the charge +2, HSE06 didn't hold a further hole at the defect.", "In HSE06 the level to the charge -2 lies well inside the conduction band, and isn't listed.", "In the screened hybrid the charge +1 is stable over less than 0.15 eV, which is within the method's error."], "host_values": {"lattice_constants_Å": {"HSE06": [3.281], "r²SCAN+rVV10": [3.304], "rev-vdW-DF2": [3.304]}, "bonds_in_HSE06_Å": {"Mo–Se": [2.51]}, "band_gap_eV": {"HSE06": 1.98, "screened hybrid": 2.44, "r²SCAN+rVV10": 1.57, "rev-vdW-DF2": 1.49, "r²SCAN+rVV10 with spin–orbit coupling": 1.46, "G₀W₀ from r²SCAN, on HSE06's structure": 2.18}, "valence_band_from_the_vacuum_eV": {"HSE06": -5.72, "screened hybrid": -5.99, "r²SCAN+rVV10": -5.58, "rev-vdW-DF2": -5.53, "r²SCAN+rVV10 with spin–orbit coupling": -5.48}, "static_screening_length_in_r²SCAN+rVV10_Å": 49.5, "carriers_trapped_by_the_perfect_sheet": {"about": "In the same cells and methods, the sheet with no defect was searched for a pair of holes or of electrons that traps itself, from joined atoms and broken bonds, and in HSE06 for a single carrier, from a few distortions. A positive depth means that they are lower trapped than in the band, and a negative one that the state is metastable. No barrier to trapping was calculated, and none of this was checked against a measurement.", "states": [{"carriers": "an electron", "structure_in_HSE06": "No bond is made or broken. The largest moment is 0.53 μB, on Mo.", "transition": "(0/-1)", "below_the_conduction_band_eV": {"HSE06": -0.29, "screened hybrid": -0.07}}]}, "formation_energy_eV_per_formula_unit": {"HSE06": -2.31, "r²SCAN+rVV10": -2.05, "rev-vdW-DF2": -1.85}}, "formation_energy_when_neutral_eV": {"from solid Te (P3_121) and solid Se (P3_121)": {"HSE06": 3.69, "r²SCAN+rVV10": 3.72, "rev-vdW-DF2": 3.47}, "on the two limits": "They are lower bounds, since a guest's own compounds with the host's elements may form first, which can raise them by several eV.", "Mo-rich, with Te from solid Te (P3_121)": {"HSE06": 1.38, "r²SCAN+rVV10": 1.67, "rev-vdW-DF2": 1.62}, "Se-rich, with Te from solid Te (P3_121)": {"HSE06": 3.69, "r²SCAN+rVV10": 3.72, "rev-vdW-DF2": 3.47}}, "energy_to_part_it_into_its_two_neutral_defects_eV": {"HSE06": -0.12, "r²SCAN+rVV10": -0.11, "rev-vdW-DF2": -0.1}, "charge_with_the_Fermi_level_at_mid_gap": {"HSE06": "0", "screened hybrid": "0", "r²SCAN+rVV10": "0", "rev-vdW-DF2": "0"}, "charges_stable_within_the_gap": {"HSE06": [0, -1], "screened hybrid": [1, 0, -1]}, "charge_transition_levels": [{"transition": "(+1/0)", "from_the_vacuum_eV": {"HSE06": -5.93, "screened hybrid": -5.96, "r²SCAN+rVV10": -5.92}, "above_the_valence_band_eV": {"HSE06": -0.21, "screened hybrid": 0.03, "r²SCAN+rVV10": -0.34}, "below_the_conduction_band_eV": {"HSE06": 2.19, "screened hybrid": 2.41, "r²SCAN+rVV10": 1.91}}, {"transition": "(0/-1)", "from_the_vacuum_eV": {"HSE06": -4.31, "screened hybrid": -4.27, "r²SCAN+rVV10": -4.28, "rev-vdW-DF2": -4.18, "r²SCAN+rVV10 with spin–orbit coupling": -4.27}, "above_the_valence_band_eV": {"HSE06": 1.41, "screened hybrid": 1.72, "r²SCAN+rVV10": 1.3, "rev-vdW-DF2": 1.35, "r²SCAN+rVV10 with spin–orbit coupling": 1.21}, "below_the_conduction_band_eV": {"HSE06": 0.56, "screened hybrid": 0.72, "r²SCAN+rVV10": 0.27, "rev-vdW-DF2": 0.14, "r²SCAN+rVV10 with spin–orbit coupling": 0.25}}], "agreement_of_the_methods": "HSE06, r²SCAN+rVV10 and rev-vdW-DF2 agree on the sign of the formation energy from the elements, and span 0.25 eV, or 7% of the largest. HSE06, screened hybrid, r²SCAN+rVV10 and rev-vdW-DF2 agree on its charge at mid-gap. From the vacuum, the 3 functionals' (+1/0) levels span 0.04 eV, or 2% of HSE06's gap. From the vacuum, the 4 functionals' (0/-1) levels span 0.13 eV, or 7% of HSE06's gap.", "states": [{"charge": 1, "method": "HSE06", "net_spin_μB": 1, "structure": "One Te lies 0.28 Å outwards from a site of Se, with 3 Mo at 2.67 Å. A site of Se is empty, and around it Mo–Mo is 3.30 Å, against 3.28 Å in the perfect sheet. The two sites are 3.30 Å apart, one above the other.", "largest_moments_μB": ["Mo 0.25", "Mo 0.25", "Mo 0.25", "Mo 0.05", "Mo 0.05", "Mo 0.05", "Mo 0.05"], "Bader_charges_e": ["Te -0.20"], "one_electron_levels_in_the_gap_eV": {"HSE06": ["1.17 (×2): up, empty, 72% on Mo, 28% on Se", "0.40: down, empty, 74% on Mo, 23% on Se", "1.56 (×2): down, empty, 72% on Mo, 26% on Se"]}, "charge_correction_eV": 0.73, "nearest_atoms": ["Te 0.00 0.00 2.01", "Mo 0.00 -1.90 0.14", "Mo -1.65 0.95 0.14", "Mo 1.65 0.95 0.14", "Se -1.61 2.77 -1.57", "Se 1.60 -2.78 -1.57", "Se 3.20 0.01 -1.57", "Se 1.61 2.77 -1.57", "Se -3.20 0.01 -1.57", "Se -1.60 -2.78 -1.57", "Se -1.68 2.86 1.74", "Se 1.63 -2.89 1.74", "Se 3.32 0.03 1.74", "Se 1.68 2.86 1.74", "Se -3.32 0.03 1.74", "Se -1.64 -2.89 1.74"]}, {"charge": 0, "method": "HSE06", "net_spin_μB": 0, "structure": "One Te lies 0.37 Å outwards from a site of Se, with 3 Mo at 2.66 Å. A site of Se is empty, and around it Mo–Mo is 3.16 Å, against 3.28 Å in the perfect sheet. The two sites are 3.30 Å apart, one above the other.", "Bader_charges_e": ["Te -0.21"], "one_electron_levels_in_the_gap_eV": {"HSE06": ["1.60 (×2): empty, 73% on Mo, 26% on Se"], "r²SCAN+rVV10 with spin–orbit coupling": ["1.05 (×2): empty", "1.09 (×2): empty"]}, "nearest_atoms": ["Te 0.00 0.00 2.12", "Mo 0.00 -1.83 0.19", "Mo -1.58 0.91 0.19", "Mo 1.58 0.91 0.19", "Se -1.58 2.73 -1.54", "Se 1.58 -2.73 -1.54", "Se 3.16 0.00 -1.54", "Se 1.58 2.73 -1.54", "Se -3.16 0.00 -1.54", "Se -1.58 -2.73 -1.54", "Se -1.67 2.85 1.76", "Se 1.67 2.85 1.75", "Se 1.63 -2.87 1.76", "Se 3.30 0.03 1.76", "Se -3.30 0.03 1.76", "Se -1.63 -2.87 1.75"]}, {"charge": -1, "method": "HSE06", "net_spin_μB": 1, "structure": "One Te lies 0.34 Å outwards from a site of Se, with 3 Mo at 2.67 Å. A site of Se is empty, and around it Mo–Mo is 3.21 (×2) and 3.34 Å, against 3.28 Å in the perfect sheet. The two sites are 3.30 Å apart, one above the other.", "largest_moments_μB": ["Mo 0.76", "Mo 0.76", "Mo -0.48", "Mo -0.14"], "Bader_charges_e": ["Te -0.29"], "one_electron_levels_in_the_gap_eV": {"HSE06": ["0.62: up, filled, 72% on Mo, 28% on Se", "1.94: up, empty, 76% on Mo, 23% on Se", "0.16: down, filled, 73% on Mo, 25% on Se", "1.89: down, empty, 76% on Mo, 23% on Se"], "r²SCAN+rVV10 with spin–orbit coupling": ["0.11: filled", "0.74: filled", "1.39 (×2): empty"]}, "charge_correction_eV": 0.72, "nearest_atoms": ["Te 0.00 0.01 2.11", "Mo 0.00 -1.84 0.20", "Mo 1.67 0.90 0.23", "Mo -1.67 0.90 0.23", "Se -1.58 -2.74 -1.54", "Se 1.59 -2.74 -1.53", "Se -1.60 2.72 -1.52", "Se 1.60 2.72 -1.52", "Se 3.19 -0.02 -1.54", "Se -3.19 -0.02 -1.54", "Se 1.64 -2.88 1.76", "Se -1.64 -2.88 1.76", "Se -1.67 2.88 1.77", "Se 1.67 2.88 1.77", "Se 3.35 -0.01 1.80", "Se -3.35 -0.01 1.79"]}], "run_times": ["r²SCAN+rVV10 single point in our DFT code (48 atoms): 16 s on 4 vCPUs (AMD EPYC).", "r²SCAN+rVV10 rough relaxations of the search, up to eight in turn, in our DFT code, 22 runs (47 atoms): 43 to 2,105 s each on 4 vCPUs (AMD EPYC 9755).", "relaxations with a learned potential, and not DFT (47 atoms): 4 s on one shared H100.", "r²SCAN+rVV10 single point in our DFT code, 6 runs (107 to 108 atoms): 37 to 224 s each on 16 vCPUs (AMD EPYC, AMD EPYC 9755).", "r²SCAN+rVV10 relaxation in our DFT code, 11 runs (107 atoms): 118 to 338 s each on 16 vCPUs (AMD EPYC 9755, Intel Xeon Platinum 8488C).", "HSE06 single point in our DFT code (108 atoms): 18 s on one H200.", "HSE06 relaxation in our DFT code, 7 runs (107 atoms): 13 to 72 s each on one H100.", "HSE06 search for a lower electronic state in our DFT code, 4 runs (107 atoms): 47 to 58 s each on one H100.", "r²SCAN+rVV10 search for a lower electronic state in our DFT code, 5 runs (107 atoms): 509 to 1,880 s each on 16 vCPUs (AMD EPYC 9755).", "screened hybrid single point in our DFT code (108 atoms): 23 s on one H200.", "screened hybrid single point with a search for a lower electronic state in our DFT code, 4 runs (107 atoms): 45 to 123 s each on one H100.", "rev-vdW-DF2 single point in our DFT code (108 atoms): 30 s on 16 vCPUs (AMD EPYC).", "rev-vdW-DF2 relaxation with a search for a lower electronic state in our DFT code, 4 runs (107 atoms): 111 to 386 s each on 16 vCPUs (AMD EPYC 9755, Intel Xeon 6975P-C).", "r²SCAN+rVV10 spin–orbit single point in our DFT code (108 atoms): 14 s on one H200.", "r²SCAN+rVV10 spin–orbit single point with a search for a lower electronic state in our DFT code, 4 runs (107 atoms): 20 to 50 s each on one H100."]}